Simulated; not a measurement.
{"formula": "LaTiO2N", "space_group": "I2_12_12_1", "property": "Seebeck coefficient against doping and temperature", "of": {"carriers": "electrons"}, "method": {"name": "Boltzmann equation at a constant relaxation time, on r²SCAN's bands with spin–orbit coupling", "program": "The DFT code and BoltzTraP2 26.3.1", "known_error": "In our only tests with gaps over 1 eV in r²SCAN, on three oxides and TiCoSb, whose gaps reach 2.2 eV, it fell short of all 14 measured coefficients, typically by a third."}, "notes": ["BoltzTraP2 interpolated the bands from 384 k-points that symmetry leaves distinct, and misses further points near the edges by about 1 meV.", "Each mass is that of one parabolic band with as many electrons and the same conductivity or Seebeck coefficient.", "The values without an axis are for grains of all orientations side by side.", "While one sign of carrier conducts, the coefficient depends on how the relaxation time changes with energy, and not on its length. The second set of values has scattering in proportion to the density of states, which in doped crystals missed measurements by more, nearly always falling short, and sometimes had the wrong sign.", "Doping only moves the Fermi level in the static crystal's bands, which is crude at 10²¹ per cm³. Phonon drag and polarons are left out, and whether the crystal can be so doped or so heated isn't calculated.", "The remaining notes are on the crystal's structure and ground state.", "The gap in r²SCAN is typically 20 to 30% too narrow, by our tests."], "caution": "Some of these results are doubtful; see the notes after them.", "structure": {"cell": {"a": 5.614, "b": 5.629, "c": 7.778}, "sites": [["La", "4b", 0.25, 0.0072, 0], ["Ti", "4a", 0.7302, 0, 0.25], ["O", "4b", 0.25, 0.5727, 0], ["O", "4c", 0, 0.25, 0.2062], ["N", "4c", 0, 0.25, 0.7849]], "relaxed_in": "r²SCAN", "starting_structure": "a calculated one from the Materials Project"}, "values": {"net_doping_per_cm3": [1e+18, 1e+19, 1e+20, 1e+21], "seebeck_coefficient_microvolt_per_K": {"300 K": [-587, -391, -216, -93], "600 K": [-716, -518, -324, -149], "900 K": [-770, -572, -375, -186]}, "seebeck_coefficient_with_scattering_by_density_of_states_microvolt_per_K": {"300 K": [-493, -297, -120, -58], "600 K": [-617, -419, -232, -106], "900 K": [-695, -498, -305, -144]}, "seebeck_coefficient_by_axis_microvolt_per_K": {"a": {"300 K": [-569, -373, -196, -82], "600 K": [-694, -496, -304, -138], "900 K": [-754, -556, -360, -176]}, "b": {"300 K": [-594, -397, -218, -88], "600 K": [-712, -514, -320, -144], "900 K": [-764, -567, -370, -181]}, "c": {"300 K": [-672, -478, -310, -128], "600 K": [-786, -587, -388, -180], "900 K": [-812, -613, -414, -210]}}, "conductivity_over_relaxation_time_1e18_per_ohm_m_s": {"300 K": [0.031, 0.31, 3.1, 31], "600 K": [0.031, 0.31, 3.1, 30], "900 K": [0.029, 0.29, 2.9, 29]}, "conductivity_over_relaxation_time_by_axis_1e18_per_ohm_m_s": {"a": {"300 K": [0.046, 0.46, 4.5, 35], "600 K": [0.039, 0.39, 3.8, 33], "900 K": [0.034, 0.34, 3.4, 31]}, "b": {"300 K": [0.039, 0.39, 4.1, 39], "600 K": [0.039, 0.39, 3.9, 37], "900 K": [0.037, 0.37, 3.7, 35]}, "c": {"300 K": [0.0069, 0.07, 0.83, 18], "600 K": [0.014, 0.14, 1.5, 19], "900 K": [0.017, 0.18, 1.8, 20]}}, "undoped_seebeck_coefficient_microvolt_per_K": {"900 K": -154}, "undoped_seebeck_coefficient_with_scattering_by_density_of_states_microvolt_per_K": {"900 K": -23}, "undoped_seebeck_coefficient_by_axis_microvolt_per_K": {"a": {"900 K": -271}, "b": {"900 K": 125}, "c": {"900 K": -1128}}, "undoped_conductivity_over_relaxation_time_1e18_per_ohm_m_s": {"900 K": 0.00088}, "undoped_conductivity_over_relaxation_time_by_axis_1e18_per_ohm_m_s": {"a": {"900 K": 0.00093}, "b": {"900 K": 0.0014}, "c": {"900 K": 0.0003}}, "undoped_carriers_of_each_sign_per_cm3": {"900 K": 1.7e+16}, "fermi_level_above_the_conduction_band_bottom_eV": {"300 K": [-0.1, -0.04, 0.03, 0.15], "600 K": [-0.28, -0.16, -0.03, 0.13], "900 K": [-0.48, -0.3, -0.11, 0.1]}, "conductivity_mass_in_electron_masses": {"300 K": [0.91, 0.91, 0.9, 0.92], "600 K": [0.92, 0.92, 0.92, 0.95], "900 K": [0.96, 0.96, 0.96, 0.98]}, "seebeck_mass_in_electron_masses": {"300 K": [2.1, 2.1, 2.4, 3.3], "600 K": [2.8, 2.8, 2.9, 3.0], "900 K": [2.8, 2.8, 2.9, 2.8]}, "highest_power_factor_over_relaxation_time_1e10_W_per_m_K2_s": {"300 K": 27, "600 K": 66, "900 K": 99}, "doping_at_that_power_factor_per_cm3": {"300 K": 8e+20, "600 K": 1e+21, "900 K": 1e+21}, "seebeck_coefficient_at_that_power_factor_microvolt_per_K": {"300 K": -103, "600 K": -149, "900 K": -186}, "gap_of_these_bands_eV": 1.59}, "ground_state": {"method": "r²SCAN", "program": "dft", "energy_above_hull_meV_per_atom": 0, "magnetic_order": "none"}, "notes_on_the_results": {"notes": ["The bands have a gap of 1.59 eV, against a gap of 1.60 eV without spin–orbit coupling. r²SCAN puts empty f bands too low and filled ones too high, so these results would be unreliable if the narrow f bands of La lay near a band edge, which this calculation doesn't tell.", "Within 0.3 eV of their bottom, the conduction bands have minima at Γ (one valley), at Γ (one valley, 0.07 eV higher) and at Γ (one valley, 0.15 eV higher).", "The undoped values hang on the gap, and the coefficient above all on the assumption that electrons and holes have the same relaxation time. At 900 K they hold only for a perfect crystal, since a real one's defects can outnumber so few carriers. At 300 and 600 K the gap is too wide for the sums to give them.", "The highest power factor is sought among the dopings of 10¹⁷ to 10²¹ per cm³ that give the coefficient the carriers' own sign, and leave the Fermi level within 0.5 eV of the gap. At 600 and 900 K it is still rising at one of those limits."]}, "run_times": {"this_property": ["r²SCAN+SOC single point with band energies, 3 runs (10 atoms, 4×4×4 k-mesh): from 14 s (bands at 58 k-points) to 30 s (bands at 164 k-points) on 16 vCPUs (AMD EPYC), summing to 74 s.", "BoltzTraP2, band interpolation and Boltzmann transport (10 atoms, 16 bands, 384 irreducible k-points): 11 s on 4 vCPUs (AMD EPYC).", "BoltzTraP2, band interpolation and search for valleys (10 atoms, 16 bands, 384 irreducible k-points): 5 s on 4 vCPUs (AMD EPYC).", "Together these used 21 vCPU-minutes."]}}